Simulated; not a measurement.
{"formula": "InNbS2", "space_group": "P-6m2", "property": "Bader charges", "method": {"name": "r²SCAN, with Bader's analysis of the density", "program": "our DFT code", "known_error": "In our tests on over 100 crystals, our DFT code's and VASP's mean charges of an element differed by 0.01 e in the median, and by about 0.3 e at most, in perchlorates, where our DFT code's match a calculation with all the electrons."}, "notes": ["A Bader charge is not an oxidation state: in a salt it's usually smaller, and in an alloy it also counts how the atoms share the space.", "Our own script averages the atoms' charges, and gives any maximum of the density on a bond between two like atoms of a non-metal or metalloid to those atoms.", "Electrons between the atoms, as in an electride, count as an atom's unless the density has a maximum there."], "values": {"mean_charges_e": {"In": 0.4, "Nb": 1.58, "S": -0.99}, "mean_basin_volumes_Å3": {"In": 26.6, "Nb": 12.9, "S": 21.9}}, "structure": {"cell": {"a": 3.324, "c": 8.716}, "sites": [["In", "1a", 0, 0, 0], ["Nb", "1d", "1/3", "2/3", 0.5], ["S", "2g", 0, 0, 0.3212]], "relaxed_in": "r²SCAN", "starting_structure": "a calculated one from the Materials Project"}, "ground_state": {"method": "r²SCAN", "program": "our DFT code", "energy_above_hull_meV_per_atom": 0, "magnetic_order": "none"}, "run_times": {"this_property": ["Our DFT code, r²SCAN single point with Bader charges (4 atoms, 3,200 k-points): 20 s on 4 vCPUs (Intel Xeon)."]}}